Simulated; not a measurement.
{"property": "formation energy and charge levels of a defect in a 2D semiconductor or insulator", "host": "monolayer MoTe₂ (2H)", "formula": "MoTe2", "defect": "an adatom of Zr", "symbol": "Zr_ad", "series": ["Adatoms on monolayer MoTe₂, with what is put in changing", "Monolayers with Zr as an adatom, with the host changing"], "method": "Plane-wave PAW DFT in our DFT code, on a free-standing monolayer that repeats only in its plane, with no symmetry and no vibrations. r²SCAN+rVV10 made 112 rough relaxations in a cell of 36 sites at one k-point, from different sites, remade bonds, random moves and net spins, and from the lowest neutral shapes among 120 relaxations in the learned potential PET-MAD and in another. r²SCAN+rVV10 relaxed the lowest few at each charge in the main cell of 108 sites at Γ, and HSE06, which has no dispersion here, relaxed the lowest few of those, and each charge's shape at the next. r²SCAN+rVV10 also tried HSE06's lowest. rev-vdW-DF2 relaxed only r²SCAN+rVV10's lowest, or failing that HSE06's. Each of these three functionals has its own lattice, which is held. Forces were brought under 0.025 eV/Å. The charges from −2 to +2 were tried. The screened hybrid is a single point on HSE06's structure. It is r²SCAN with a share of exact exchange that follows the sheet's calculated screening, from 5% at short range to 100% at long range. Spin–orbit coupling is only in the values that name it, which are single points with any moment along the normal. Each listed charge's lowest state in the main cell was tested by our DFT code's search for lower electronic states. A charged cell is corrected to a lone defect by our own form of the dielectric-slab correction (after Komsa and others, Phys. Rev. X 4, 031044), with r²SCAN+rVV10's static polarisabilities and the far atoms' potentials. The large cell has 243 sites.", "lab_check_and_known_error": "This kind missed its lab check for levels, sites and ionisation energies, and passed it for the type of doping. The levels were measured by tunnelling in Mo and W dichalcogenides on substrates, while these sheets are free, and are themselves uncertain by 0.1 to 0.35 eV. With spin–orbit shifts added, HSE06's one-electron levels missed 21 measured depths by 0.30 eV on average (14% of the gap, against a mark of 10%), mostly by being shallower, and ordered 87% of clearly different pairs rightly. Its charge transition levels missed 12 by 0.29 eV (15%), the screened hybrid's by 0.27 (14%), and both ordered only 55% rightly. HSE06 had the measured type of doping in 24 of 26 cases, and the site, shape or spin in 10 of 14, some of them measured on thicker crystals, and two hosts' ionisation energies missed by 3% on average. Before doubtful measurements were set aside those were 25 of 29, 10 of 15 and, for three hosts, 6%. No formation energy was checked against a measurement. In r²SCAN+rVV10, and mostly in Mo and W dichalcogenides, a cell about twice as large moved formation energies and levels by 0.02 eV on average (under 1% of the mean energy or gap), though a shallow carrier's can move by 0.2. In that functional VASP repeated 49 formation energies to 0.02 eV on average (0.7% of their mean size), and 99 levels to under 0.01 eV (0.3% of the gap). In 59 cases from across this kind, a search with three times the starts found an HSE06 state that was over 0.1 eV lower (4% of a typical gap) at 10 of 195 charges, by up to 0.85 eV, though at none in a Mo or W dichalcogenide.", "definitions": "A defect counts as named while its guests stay near their sites and no other atom leaves its own by most of a bond. Other defects of the same atoms, such as swaps, weren't searched in full. Charge transition levels are thermodynamic, between the lowest shapes and spins found at each charge, and include the weakly screened energy of charging a sheet in vacuum. Of the band gaps, only the screened hybrid's and G₀W₀'s have that energy too, so a level just beyond another method's edge (a negative depth) can be inside a free sheet's gap. The screened hybrid's depths can be a few tenths of an eV too large, as its gap is mostly wider than G₀W₀'s and lacks spin–orbit coupling. A substrate or a dielectric would narrow the gap, and make donors and acceptors shallower. A carrier spreads over the cell if its mean weight on the outer half of the atoms is over 60% of that on all. A charge that is only such a carrier isn't counted, and a method that doesn't hold a charge has no value for its levels. A defect that is positive at mid-gap acts as a donor, and one that is negative as an acceptor, while a neutral one may still be a deep trap. There two charges are given where a level lies within 0.1 eV, and a neutral defect's spread carrier counts as given up. The screening length is 2π times the in-plane polarisability. One-electron levels are Kohn–Sham eigenvalues above that method's valence band, aligned by the far atoms with no charge correction. They're among the ten bands on either side of the last filled one, less those that spread over the cell. Without spin or spin–orbit coupling each holds two electrons. HSE06's solid reservoirs have r²SCAN+rVV10's cells, which are scaled to its own minimum unless they hold layers, chains or molecules. In a limit that is rich in one of the host's elements, the monolayer sets the other's, and no further compound is considered. A method in which the monolayer is unstable against its elements has no such limits. Heights count from the bent sheet, and nearest atoms are in Å from the defect's middle, with z along the normal. Moments are Hirshfeld's. A small v is a vacancy.", "notes": ["In HSE06 and r²SCAN+rVV10 neutral Zr_ad is metastable, since the same atoms are lower as another defect, which is described at the end. No barrier between them was calculated, and no other neutral value is of that form.", "Zr_ad(0) has opposed moments in HSE06, which favours them, so it may be a broken-symmetry stand-in for the true spin state. Its largest moment is 1.7 μB there, and 1.9 in r²SCAN+rVV10.", "Zr_ad(-1) is counted, in r²SCAN+rVV10 and the runs that start from it, with a net spin of 5 μB.", "Zr_ad(-1) has another spin within 0.05 eV in HSE06, so its spin is undecided.", "Zr_ad(-1) has opposed moments in HSE06, which favours them, so it may be a broken-symmetry stand-in for the true spin state. Its largest moment is 2.0 μB there, and 2.1 in r²SCAN+rVV10.", "In HSE06 the level to the charge -2 lies well inside the conduction band, and isn't listed."], "host_values": {"lattice_constants_Å": {"HSE06": [3.512], "r²SCAN+rVV10": [3.54], "rev-vdW-DF2": [3.538]}, "bonds_in_HSE06_Å": {"Mo–Te": [2.7]}, "band_gap_eV": {"HSE06": 1.57, "screened hybrid": 1.9, "r²SCAN+rVV10": 1.17, "rev-vdW-DF2": 1.11, "r²SCAN+rVV10 with spin–orbit coupling": 1.04, "G₀W₀ from r²SCAN, on HSE06's structure": 1.67}, "valence_band_from_the_vacuum_eV": {"HSE06": -5.22, "screened hybrid": -5.4, "r²SCAN+rVV10": -5.08, "rev-vdW-DF2": -5.08, "r²SCAN+rVV10 with spin–orbit coupling": -4.95}, "static_screening_length_in_r²SCAN+rVV10_Å": 67.6, "carriers_trapped_by_the_perfect_sheet": {"about": "In the same cells and methods, the sheet with no defect was searched for a pair of holes or of electrons that traps itself, from joined atoms and broken bonds, and in HSE06 for a single carrier, from a few distortions. A positive depth means that they are lower trapped than in the band, and a negative one that the state is metastable. No barrier to trapping was calculated, and none of this was checked against a measurement.", "states": [{"carriers": "an electron", "structure_in_HSE06": "No bond is made or broken. The largest moment is 0.78 μB, on Mo.", "transition": "(0/-1)", "below_the_conduction_band_eV": {"HSE06": -0.06, "screened hybrid": 0.02}}, {"carriers": "two electrons", "structure_in_HSE06": "No bond is made or broken. The largest moment is 0.80 μB, on Mo.", "transition": "(0/-2)", "below_the_conduction_band_eV": {"HSE06": -0.33, "screened hybrid": -0.24}}]}, "formation_energy_eV_per_formula_unit": {"HSE06": -1.0, "r²SCAN+rVV10": -0.66, "rev-vdW-DF2": -0.53}}, "formation_energy_when_neutral_eV": {"caution": "Some of these results are doubtful; see the notes after them.", "from hcp Zr": {"HSE06": 3.72, "r²SCAN+rVV10": 3.8, "rev-vdW-DF2": 4.09, "r²SCAN+rVV10 in the large cell": 3.8}, "notes_on_the_results": {"caution": ["At the charge 0 the same atoms were 3.4 eV lower as another defect, in HSE06, which isn't counted."]}}, "energy_released_as_the_free_neutral_atom_joins_the_sheet_eV": {"HSE06": 1.98, "r²SCAN+rVV10": 2.16, "rev-vdW-DF2": 2.26, "r²SCAN+rVV10 in the large cell": 2.15}, "charge_with_the_Fermi_level_at_mid_gap": {"HSE06": "+1 or 0", "screened hybrid": "+1", "r²SCAN+rVV10": "+1", "rev-vdW-DF2": "+1"}, "charges_stable_within_the_gap": {"HSE06": [2, 1, 0, -1], "screened hybrid": [2, 1, 0, -1]}, "charge_transition_levels": [{"transition": "(+2/+1)", "caution": "Some of these results are doubtful; see the notes after them.", "from_the_vacuum_eV": {"HSE06": -5.01, "screened hybrid": -5.05, "r²SCAN+rVV10": -5.11, "rev-vdW-DF2": -5.21, "r²SCAN+rVV10 with spin–orbit coupling": -5.09, "r²SCAN+rVV10 in the large cell": -5.1}, "above_the_valence_band_eV": {"HSE06": 0.21, "screened hybrid": 0.35, "r²SCAN+rVV10": -0.04, "rev-vdW-DF2": -0.13, "r²SCAN+rVV10 with spin–orbit coupling": -0.15, "r²SCAN+rVV10 in the large cell": -0.03}, "below_the_conduction_band_eV": {"HSE06": 1.36, "screened hybrid": 1.55, "r²SCAN+rVV10": 1.21, "rev-vdW-DF2": 1.24, "r²SCAN+rVV10 with spin–orbit coupling": 1.19, "r²SCAN+rVV10 in the large cell": 1.2}, "notes_on_the_results": {"caution": ["At the charge +1 the same atoms were 1.1 eV lower as another defect, in HSE06, which isn't counted."]}}, {"transition": "(+1/0)", "caution": "Some of these results are doubtful; see the notes after them.", "from_the_vacuum_eV": {"HSE06": -4.35, "screened hybrid": -4.19, "r²SCAN+rVV10": -4.3, "rev-vdW-DF2": -4.34, "r²SCAN+rVV10 with spin–orbit coupling": -4.29, "r²SCAN+rVV10 in the large cell": -4.29}, "above_the_valence_band_eV": {"HSE06": 0.86, "screened hybrid": 1.2, "r²SCAN+rVV10": 0.77, "rev-vdW-DF2": 0.74, "r²SCAN+rVV10 with spin–orbit coupling": 0.66, "r²SCAN+rVV10 in the large cell": 0.79}, "below_the_conduction_band_eV": {"HSE06": 0.71, "screened hybrid": 0.7, "r²SCAN+rVV10": 0.4, "rev-vdW-DF2": 0.37, "r²SCAN+rVV10 with spin–orbit coupling": 0.38, "r²SCAN+rVV10 in the large cell": 0.38}, "notes_on_the_results": {"caution": ["At the charge +1 the same atoms were 1.1 eV lower as another defect, in HSE06, which isn't counted. At the charge 0 the same atoms were 3.4 eV lower as another defect, in HSE06, which isn't counted."]}}, {"transition": "(0/-1)", "caution": "Some of these results are doubtful; see the notes after them.", "from_the_vacuum_eV": {"HSE06": -3.82, "screened hybrid": -3.84, "r²SCAN+rVV10": -3.87, "rev-vdW-DF2": -4.01, "r²SCAN+rVV10 with spin–orbit coupling": -3.85, "r²SCAN+rVV10 in the large cell": -3.89}, "above_the_valence_band_eV": {"HSE06": 1.39, "screened hybrid": 1.56, "r²SCAN+rVV10": 1.21, "rev-vdW-DF2": 1.07, "r²SCAN+rVV10 with spin–orbit coupling": 1.1, "r²SCAN+rVV10 in the large cell": 1.19}, "below_the_conduction_band_eV": {"HSE06": 0.18, "screened hybrid": 0.34, "r²SCAN+rVV10": -0.03, "rev-vdW-DF2": 0.04, "r²SCAN+rVV10 with spin–orbit coupling": -0.06, "r²SCAN+rVV10 in the large cell": -0.01}, "notes_on_the_results": {"caution": ["At the charge -1, r²SCAN+rVV10 has another shape or spin than HSE06, and rev-vdW-DF2 starts from that. At the charge 0 the same atoms were 3.4 eV lower as another defect, in HSE06, which isn't counted. At the charge -1 the same atoms were 2.1 eV lower as another defect, in HSE06, which isn't counted."]}}], "agreement_of_the_methods": "HSE06, r²SCAN+rVV10 and rev-vdW-DF2 agree on the sign of the formation energy from the elements, and span 0.37 eV, or 9% of the largest. HSE06, screened hybrid, r²SCAN+rVV10 and rev-vdW-DF2 agree on its charge at mid-gap, though a level lies close to there. From the vacuum, the 4 functionals' (+2/+1) levels span 0.20 eV, or 13% of HSE06's gap. From the vacuum, the 4 functionals' (+1/0) levels span 0.16 eV, or 10% of HSE06's gap. From the vacuum, the 4 functionals' (0/-1) levels span 0.19 eV, or 12% of HSE06's gap.", "states": [{"charge": 2, "method": "HSE06", "net_spin_μB": 2, "structure": "One Zr lies 1.79 Å beyond the sheet's outer plane of atoms, in line with a site of Mo along the normal, with 3 Te at 2.80 Å and 1 Mo at 3.52 Å.", "largest_moments_μB": ["Zr 1.63", "Mo 0.10"], "Bader_charges_e": ["Zr +1.24"], "one_electron_levels_in_the_gap_eV": {"HSE06": ["1.20: up, empty, 42% on Mo, 32% on Te, 26% on Zr", "1.29 (×2): up, empty, 37% on Mo, 36% on Zr, 28% on Te", "1.40: down, empty, 73% on Mo, 21% on Te, 6% on Zr", "1.50 (×4): down, empty, 48% on Mo, 33% on Te, 19% on Zr"], "r²SCAN+rVV10 with spin–orbit coupling": ["0.70: empty", "0.76 (×2): empty", "0.90: empty", "0.96 (×2): empty", "1.00 (×3): empty", "1.02: empty"]}, "charge_correction_eV": 3.02, "nearest_atoms": ["Zr 0.00 0.00 3.62", "Te 0.00 2.12 1.80", "Te 1.84 -1.06 1.80", "Te -1.84 -1.06 1.80", "Mo 0.00 0.00 0.10"], "next_states_found": [{"higher_by_eV": {"HSE06": 0.05}, "net_spin_μB": 0, "structure": "One Te lies 1.62 Å outwards and 1.38 Å sideways from a site of Te, with 1 Zr at 2.69 Å, 2 Te at 2.99 and 3.18 Å and 1 Mo at 3.16 Å. From it, that site's other neighbours are 2 Mo at 4.45 and 4.75 Å. One Zr lies 0.22 Å outwards and 0.89 Å sideways from a site of Te, with 4 Mo at 2.68, 2.82, 3.20 and 3.80 Å and 5 Te at 2.69, 2.84, 2.90, 3.37 and 3.74 Å."}]}, {"charge": 1, "method": "HSE06", "net_spin_μB": 3, "structure": "One Zr lies 1.76 Å beyond the sheet's outer plane of atoms, in line with a site of Mo along the normal, with 3 Te at 2.75 and 2.79 (×2) Å and 1 Mo at 3.48 Å.", "largest_moments_μB": ["Zr 1.84", "Mo 0.45", "Mo 0.33", "Mo 0.20", "Te 0.11", "Te 0.07", "Mo -0.07"], "Bader_charges_e": ["Zr +1.09"], "one_electron_levels_in_the_gap_eV": {"HSE06": ["0.04: up, filled, 41% on Mo, 38% on Zr, 21% on Te", "0.08: up, filled, 44% on Zr, 35% on Mo, 21% on Te", "0.75: up, filled, 41% on Mo, 30% on Zr, 29% on Te", "1.39: up, empty, 49% on Mo, 29% on Te, 22% on Zr", "1.45: up, empty, 42% on Mo, 30% on Te, 28% on Zr", "1.52: down, empty, 80% on Mo, 17% on Te"], "r²SCAN+rVV10 with spin–orbit coupling": ["0.05: filled", "0.57: filled", "0.90: empty", "0.94: empty"]}, "charge_correction_eV": 0.82, "nearest_atoms": ["Zr 0.00 0.00 3.60", "Te 1.78 -1.07 1.79", "Te -0.09 2.12 1.79", "Te -1.97 -1.07 1.92", "Mo -0.08 -0.02 0.12"]}, {"charge": 0, "method": "HSE06", "net_spin_μB": 2, "structure": "One Zr lies 1.70 Å beyond the sheet's outer plane of atoms, in line with a site of Mo along the normal, with 3 Te at 2.78 Å and 1 Mo at 3.44 Å.", "largest_moments_μB": ["Zr 1.67", "Mo -0.87", "Mo 0.86", "Mo -0.75", "Mo 0.51", "Mo 0.50", "Mo 0.10"], "Bader_charges_e": ["Zr +1.14"], "one_electron_levels_in_the_gap_eV": {"HSE06": ["0.15: up, filled, 67% on Mo, 29% on Te", "0.58: up, filled, 63% on Mo, 29% on Te, 8% on Zr", "1.29: up, empty, 41% on Mo, 31% on Zr, 29% on Te", "1.43: up, empty, 38% on Mo, 37% on Zr, 26% on Te", "1.48: up, empty, 41% on Zr, 39% on Mo, 21% on Te", "0.49: down, filled, 68% on Mo, 30% on Te", "1.50: down, empty, 70% on Mo, 23% on Te, 6% on Zr"], "r²SCAN+rVV10 with spin–orbit coupling": ["0.06: filled", "0.13: filled", "0.61 (×2): filled", "0.93: empty", "0.96: empty"]}, "nearest_atoms": ["Zr 0.00 0.00 3.52", "Te -0.04 2.21 1.85", "Te -1.84 -1.10 1.75", "Te 1.79 -1.10 1.70", "Mo -0.05 0.16 0.09"]}, {"charge": -1, "method": "HSE06", "net_spin_μB": 3, "structure": "One Zr lies 1.74 Å beyond the sheet's outer plane of atoms, in line with a site of Mo along the normal, with 3 Te at 2.79 (×2) and 2.82 Å and 1 Mo at 3.48 Å.", "largest_moments_μB": ["Zr 1.98", "Mo 1.08", "Mo -0.91", "Mo -0.81", "Mo 0.56", "Mo 0.53", "Mo 0.26"], "Bader_charges_e": ["Zr +0.92"], "one_electron_levels_in_the_gap_eV": {"HSE06": ["0.12: up, filled, 48% on Mo, 26% on Te, 26% on Zr", "0.20: up, filled, 48% on Zr, 31% on Mo, 21% on Te", "0.26: up, filled, 41% on Zr, 36% on Mo, 23% on Te", "0.64: up, filled, 65% on Mo, 29% on Te, 6% on Zr", "0.88: up, filled, 38% on Zr, 37% on Mo, 26% on Te", "1.53: up, empty, 42% on Mo, 40% on Zr, 18% on Te", "0.16: down, filled, 71% on Mo, 28% on Te", "0.51: down, filled, 69% on Mo, 31% on Te"], "r²SCAN+rVV10 with spin–orbit coupling": ["0.49 (×2): filled", "0.79 (×2): filled", "0.83: filled"]}, "charge_correction_eV": 0.54, "nearest_atoms": ["Zr 0.00 0.00 3.57", "Te -1.83 -0.99 1.73", "Te 1.81 -0.98 1.69", "Te -0.02 2.31 1.95", "Mo -0.03 0.28 0.10"], "next_states_found": [{"higher_by_eV": {"HSE06": 0.04}, "net_spin_μB": 1, "structure": "One Zr lies 1.70 Å beyond the sheet's outer plane of atoms, in line with a site of Mo along the normal, with 3 Te at 2.80 Å and 1 Mo at 3.43 Å. Its moments are opposed (a broken-symmetry state), so this isn't a true gap between multiplets."}]}], "lowest_neutral_shapes_of_the_search": [{"method": "r²SCAN+rVV10, roughly, in the small cell", "above_the_lowest_eV": 0.0, "net_spin_μB": 0, "structure": "One Te lies 1.71 Å outwards and 1.23 Å sideways from a site of Te, with 1 Zr at 2.66 Å, 2 Te at 3.19 and 3.21 Å and 1 Mo at 3.30 Å. From it, that site's other neighbours are 2 Mo at 4.66 and 4.69 Å. One Zr lies 0.17 Å outwards and 0.92 Å sideways from a site of Te, with 5 Te at 2.66, 2.87 (×2), 3.57 and 3.59 Å and 4 Mo at 2.74 (×2), 3.28 and 3.77 Å."}, {"method": "r²SCAN+rVV10, roughly, in the small cell", "above_the_lowest_eV": 1.48, "net_spin_μB": 4, "structure": "One Zr lies 1.80 Å beyond the sheet's outer plane of atoms, in line with a site of Mo along the normal, with 3 Te at 2.81 Å and 1 Mo at 3.52 Å."}, {"method": "r²SCAN+rVV10, roughly, in the small cell", "above_the_lowest_eV": 1.81, "net_spin_μB": 4, "structure": "One Zr lies 2.21 Å beyond the sheet's outer plane of atoms, in a hollow, with 3 Te at 2.95 (×2) and 3.08 Å."}, {"method": "r²SCAN+rVV10, roughly, in the small cell", "above_the_lowest_eV": 2.17, "net_spin_μB": 2, "structure": "One Zr lies 1.21 Å beyond the sheet's outer plane of atoms, in a hollow, with 3 Te at 2.64 (×2) and 2.69 Å and 3 Mo at 3.47 and 3.54 (×2) Å. Of the host's atoms, these have drawn together: Mo–Mo from 3.54 to 3.06 Å."}], "the_same_neutral_atoms_as_another_defect": {"lower_by_eV": {"HSE06": 3.4, "r²SCAN+rVV10": 3.32}, "method": "HSE06", "net_spin_μB": 0, "structure": "One Mo lies in the sheet's middle plane, in a hollow, with 2 Mo at 2.49 Å, 1 Zr at 2.60 Å and 6 Te at 2.72 (×2) and 2.74 (×4) Å. One Zr lies 0.56 Å sideways from a site of Mo, with 5 Mo at 2.60, 3.14 (×2) and 3.64 (×2) Å and 6 Te at 2.72 (×2) and 3.04 (×4) Å. Of the host's atoms, these have drawn together: Mo–Mo from 3.51 to 3.15 Å (×2)."}, "run_times": ["r²SCAN+rVV10 single point in our DFT code (36 atoms): 14 s on 4 vCPUs (AMD EPYC).", "r²SCAN+rVV10 rough relaxations of the search, up to eight in turn, in our DFT code, 23 runs (37 atoms): 55 to 14,632 s each on 4 vCPUs (AMD EPYC, AMD EPYC 9755, Intel Xeon).", "relaxations with a learned potential, and not DFT (37 atoms): 10 s on one shared H100.", "relaxations with the learned potential PET-MAD, and not DFT (37 atoms): 109 s on 16 vCPUs (Intel Xeon).", "r²SCAN+rVV10 single point in our DFT code, 7 runs (108 to 109 atoms): 43 to 267 s each on 16 vCPUs (AMD EPYC, AMD EPYC 9755, Intel Xeon 6975P-C).", "r²SCAN+rVV10 relaxation in our DFT code, 12 runs (109 atoms): 163 to 1,699 s each on 16 vCPUs (AMD EPYC, AMD EPYC 9755, Intel Xeon, Intel Xeon 6975P-C, Intel Xeon Platinum 8124M).", "HSE06 single point in our DFT code (108 atoms): 14 s on one H100.", "HSE06 relaxation in our DFT code, 19 runs (109 atoms): 13 to 52 s each on one H100.", "r²SCAN+rVV10 search for a lower electronic state in our DFT code, 7 runs (109 atoms): 441 to 934 s each on 16 vCPUs (AMD EPYC 9755, Intel Xeon, Intel Xeon 6975P-C).", "HSE06 search for a lower electronic state in our DFT code, 7 runs (109 atoms): 44 to 98 s each on one H100.", "screened hybrid single point in our DFT code (108 atoms): 31 s on one H200.", "screened hybrid single point with a search for a lower electronic state in our DFT code, 5 runs (109 atoms): 122 to 243 s each on one H100.", "rev-vdW-DF2 single point in our DFT code (108 atoms): 26 s on 16 vCPUs (AMD EPYC).", "rev-vdW-DF2 relaxation with a search for a lower electronic state in our DFT code, 5 runs (109 atoms): 240 to 817 s each on 16 vCPUs (AMD EPYC 9755, Intel Xeon 6975P-C).", "r²SCAN+rVV10 spin–orbit single point in our DFT code (108 atoms): 15 s on one H200.", "r²SCAN+rVV10 spin–orbit single point with a search for a lower electronic state in our DFT code, 5 runs (109 atoms): 50 to 135 s each on one H100.", "r²SCAN+rVV10 single point in our DFT code (243 atoms): 141 s on 32 vCPUs (AMD EPYC).", "r²SCAN+rVV10 relaxation in our DFT code, 5 runs (244 atoms): 33 to 52 s each on one H100."]}